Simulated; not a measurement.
{"formula": "Mg2HgS3", "space_group": "Fdd2", "property": "point defect", "of": {"defect": "Hg on S's site", "site": ["S", "16b", 0.0092, 0.4173, 0.8775]}, "method": {"name": "DD-RSH-CAM supercell at one k-point, with the atoms held where r²SCAN left them after a search in PBEsol, and corrected for its size", "program": "VASP 6.6.1, with our DFT code for the band gap and the permittivities, and pydefect 0.10.1 for the correction"}, "notes": ["VASP then ran DD-RSH-CAM on seven of the defect's structures and on the perfect cell, with the atoms held. Those are the states that were stable in r²SCAN or might become so, and the hybrid hasn't tested any other charge. The valence-band top is the perfect cell's highest level, moved by r²SCAN's step from its k-point to the true top, and the gap of 3.5 eV is DD-RSH-CAM's by our DFT code. These values leave out spin–orbit coupling, which hardly changes the ground state's gap. DD-RSH-CAM's share of exact exchange falls from 100% at short range to 21% at long range, which is the inverse of the crystal's electronic permittivity, and is half way between at 0.4 Å.", "Only the nearest neighbours are listed, so longer bonds may be left out.", "The remaining notes are on the crystal's structure and ground state.", "The gap in r²SCAN is typically 20 to 30% too narrow, by our tests."], "caution": "Some of these results are doubtful; see the notes after them.", "structure": {"cell": {"a": 8.116, "b": 24.353, "c": 11.504}, "sites": [["Mg", "8a", 0, 0, 0], ["Mg", "8a", 0, 0, 0.4986], ["Mg", "16b", 0.0015, 0.1657, 0.4978], ["Hg", "16b", 0.0004, 0.3312, 0.4989], ["S", "16b", 0, 0.2455, 0.3684], ["S", "16b", 0.0102, 0.0811, 0.875], ["S", "16b", 0.0092, 0.4173, 0.8775]], "relaxed_in": "r²SCAN", "starting_structure": "a calculated one from the Alexandria database"}, "values": {"host_band_gap_eV": 3.49, "stable_charges": [2, 0, -2], "further_charges_may_be_stable": true, "transition_levels": [{"charges": "+2/0", "above_valence_band_eV": 2.57, "below_conduction_band_eV": 0.92}, {"charges": "0/-2", "above_valence_band_eV": 3.28, "below_conduction_band_eV": 0.21}]}, "ground_state": {"method": "r²SCAN", "program": "our DFT code", "energy_above_hull_meV_per_atom": 34, "magnetic_order": "none"}, "notes_on_the_results": {"notes": ["Charges from +2 to −4 were calculated, in a supercell of 72 atoms whose images lie 11.5 Å apart. There, at one mean-value k-point, away from Γ, VASP relaxed 24 defect structures with PBEsol, and then, with r²SCAN, the best at each charge that the defect held. A relaxation stops, often at its first step in the second functional, once it is predicted to gain under 4 meV more in the first or 8 meV in the second, and that gain is counted. One that runs out of steps may have up to 50 meV left. The size correction (after Kumagai and Oba) uses a static permittivity of 9.1 to 9.9 by axis. Of three sites it is on the one that is lowest at a charge of −4, by 0.10 and 0.55 eV in PBEsol. Its other charges were started only there, and on another site its levels may differ.", "As the Fermi level rises through the gap, the defect's charge seems to go from +2 to 0, then −2. (+2/0) lies 2.57 eV above the valence-band top and 0.92 eV below the conduction-band bottom. It takes more than one electron at once, but there the charge +1 lies 0.07 eV higher, so near that a negative U isn't shown. (0/−2) lies 3.28 eV above the valence-band top and 0.21 eV below the conduction-band bottom. It takes more than one electron at once (negative U), and there the charge −1 lies 0.39 eV higher.", "Counting from the valence-band top, the study from r²SCAN's energies, in HSE06's gap of 2.7 eV, has (+2/+1) at 1.75 eV; (+1/0) unsettled at 2.06 eV; (0/−2) at 2.56 eV. That puts (+2/+1) 0.99 eV and (0/−2) 0.18 eV below HSE06's conduction-band bottom. That study's energy at a charge of +1 isn't plain r²SCAN's, whose self-interaction tends to spread a carrier. The trapped electron's energy is taken from its orbital, as calculated in the same structure without that carrier. Not all of that study's levels are settled.", "At a charge of −2, it has 3 S at 2.68 to 3.20 Å, 2 Mg at 2.79 to 2.92 Å and 1 Hg at 2.84 Å, where S had 3 Mg at 2.45 Å and 1 Hg at 2.57 Å (of which 1 Mg is now 4.19 Å away), and lies 1.8 Å off the site, and one S atom has moved 2.2 Å towards the defect's site. At a charge of 0, it has 3 Mg at 2.77 to 3.20 Å and 1 Hg at 2.85 Å, where S had 3 Mg at 2.45 Å and 1 Hg at 2.57 Å, and lies 0.8 Å off the site, and one Hg atom has moved 1.2 Å off its site. At a charge of +2, it has 1 Hg at 3.03 Å and 3 Mg at 3.10 Å, where S had 3 Mg at 2.45 Å and 1 Hg at 2.57 Å, and lies 0.3 Å off the site, and one Hg atom has moved 0.7 Å away from the defect's site.", "With self-interaction taken out, the study in r²SCAN traps an electron 0.99 eV from the conduction-band bottom, at a charge of +1. Methods can differ by half an eV or more on such a carrier, even on one structure.", "At a charge of −4 at least one starting structure didn't settle, or rearranged the whole cell, and is left out. That near the conduction-band bottom, and at so high a charge, (0/−2) may not lie in the gap at all, given the error of the correction for the cell's size.", "The study in r²SCAN has these doubts, which the hybrid hasn't tested. A separate search, for the crystal's doping limits, found this defect lower, with a formation energy at the valence-band top of −1.06 eV at a charge of +4, −1.05 eV at +2, 1.02 eV at +1, 5.71 eV at −1 and 8.09 eV at −2, though perhaps on another site. So a stable charge or a level may be missing or wrong here."], "on_the_method": {"known_error": "This sort of defect wasn't checked systematically, but donors' levels deeper than 0.1 eV were 0.4 eV from measured ones on average, and anion vacancies' 0.2 eV."}}, "run_times": {"this_property": ["Our DFT code, r²SCAN DFPT permittivity and Born charges with their ground state (24 atoms, 32 k-points, further k-points of its own for the field's response): 2.0 min on 16 vCPUs (AMD EPYC).", "Our DFT code, RPA@r²SCAN dielectric matrix at one q-point with its ground state (24 atoms, 2 k-points, 2,371 empty bands, 100 eV screening cutoff): 3.1 min on 16 vCPUs (AMD EPYC).", "Our DFT code, DD-RSH-CAM single point (24 atoms, 25 k-points): 3.0 min on 32 vCPUs (AMD EPYC).", "Our DFT code, r²SCAN single point (24 atoms, 25 k-points): 18 s on 4 vCPUs (AMD EPYC).", "Our DFT code, HSE06 single point (24 atoms, 25 k-points): 1.7 min on 32 vCPUs (AMD EPYC).", "Our DFT code, r²SCAN single point with band energies (24 atoms, 32 k-points, bands at 4 k-points): 32 s on 4 vCPUs (AMD EPYC).", "Our DFT code, r²SCAN DFPT Γ-point phonons, permittivity and Born charges with their ground state (24 atoms, 32 k-points, further k-points of its own for the field's response): 3.4 min on 16 vCPUs (AMD EPYC).", "pydefect, finite-size charge corrections, 36 runs: 2 to 6 s each on 4 vCPUs, summing to 1.8 min.", "Its runs, timed or not, include those on the perfect crystal, and the semilocal search for the defect's structures."]}}